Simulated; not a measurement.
{"formula": "Ni4InSe8", "space_group": "F-43m", "property": "magnetic ground state among collinear orders", "method": {"name": "r²SCAN", "program": "dft", "known_error": "On metals of V to Ni other than oxides and halides in our tests, it told rightly whether a magnet has a net moment or is an antiferromagnet in 82 of 96, made strong magnets' net moments 14% too large on average, and gave moments to 13 of 22 that have no magnetic order. Its competing phases and elements may have used any of our builds. Put on one zero, their energies agreed within 0.13 meV per atom in nine of ten, but about one magnetic run in fifty ended in another state."}, "notes": ["The moments are spins alone, and a site's is that within a sphere whose radius is about 0.4 of its atom's shortest bond.", "The polarisation is averaged over about 0.1 eV.", "Moments that are too large can reverse the polarisation's sign, as they do in iron.", "In our tests r²SCAN made most magnetic metals' net moments too large, a few by over half. A weak moment can be several times too large, and even a large one may not be real.", "Without a U, r²SCAN can turn an insulating sulfide or selenide with moments into a metal, as r²SCAN did GaV₄S₈ in our tests, though most such metals had no gap in HSE06 either."], "caution": "Some of these results are doubtful; see the notes after them.", "structure": {"cell": {"a": 10.349}, "sites": [["Ni", "16e", 0.3806, 0.3806, 0.3806], ["In", "4a", 0, 0, 0], ["Se", "16e", 0.1423, 0.1423, 0.1423], ["Se", "16e", 0.6115, 0.6115, 0.6115]], "relaxed_in": "r²SCAN", "starting_structure": "a calculated one from the Alexandria database"}, "values": {"magnetic_order": "ferromagnetic", "kind_of_order_is_decided_in_this_method": true, "net_moment_μB_per_formula_unit": 2.84, "magnetisation_T": 0.12, "site_moments_μB": {"Ni": 0.66}, "spin_polarisation_at_fermi_level_percent": 71, "list_of_orders": [{"order": "parallel spins", "energy_meV_per_magnetic_atom": 0}, {"order": "spins opposed in 2/3 of the Ni–Ni pairs at 3.50 Å, none at 3.82 Å and 2/3 at 6.34 Å", "energy_meV_per_magnetic_atom": 17.4}, {"order": "spins opposed in half of the Ni–Ni pairs at 3.50 Å, none at 3.82 Å and half at 6.34 Å", "energy_meV_per_magnetic_atom": 27}, {"order": "spins opposed in 2/3 of the Ni–Ni pairs at 3.50 Å, 2/3 at 3.82 Å and 2/3 at 6.34 Å", "energy_meV_per_magnetic_atom": 31}]}, "ground_state": {"method": "r²SCAN", "program": "dft", "energy_above_hull_meV_per_atom": 73}, "notes_on_the_results": {"notes": ["By their coarse meshes of k-points, the list's energies can be several meV off.", "This is the lowest state found from seven collinear starts. The list's distances and energies, per Ni, are from rougher runs with fewer k-points, on the structure relaxed from parallel spins. With the two compared states relaxed and with the full k-points, the best other state lies 17.7 meV per Ni higher. The list leaves out further states, from +40 up.", "It isn't a half-metal: the minority spin has a gap of 0.21 eV, but the Fermi level lies 0.25 eV above it."]}}